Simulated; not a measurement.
{"series": "A molecule breaks one of a surface atom's bonds (the proton's relay: NH₃; the surface: Ge(100)-(2×1), with one H on each dimer atom; the site: 1; the bond: to H; the atom's end groups: H; the atom's bonds to the solid: 3)", "what_changes": "the etchant", "about": "These values are gathered from the members' own records, and the series may have further members that aren't given here. A pair of members is compared in the methods that have both. The methods disagree on it if two put it in opposite orders, each by more than any stated margin, and it's otherwise too close to tell if one is within that margin. Signs are counted likewise. A percentage is null where the mean size is within the margin. Agreement between methods doesn't show that they're right.", "quantities": [{"quantity": "the barrier from the lowest earlier minimum on the surface to the saddle, in eV", "methods_and_checks": ["Plane-wave PAW DFT on slabs in VASP 6.6.1, with no zero-point terms. A learned potential proposed the structures, r²SCAN+rVV10 converged them, and any other method is a single point on those. Where 17 saddles from the same search were set against experiments, mostly for small molecules on silicon and metals, r²SCAN+rVV10's energy from the gas was off by 0.38 eV on average (70% of their mean size), and too low in 16. Against seven measured activation energies of eliminations from silanes, halodisilanes and germanes in the gas, r²SCAN+rVV10 with zero-point terms was off by 0.18 eV on average (8%), and missed our mark on the changes between like reactions (0.28 eV off, or about 100% of their mean size). On those molecules ωB97M-V (7%) and CCSD(T) (5%) met our marks. The highest step of one atom's removal didn't predict the measured activation energies of eight whole etches of Si and SiO₂, and missed our mark. Three of those, all by halogens or their atoms, had a stage for which no path to a stable product was found, and the other five were off by 0.8 eV on average (about 80%). These checks, and any counts of repeated searches, are from calculations in our DFT code, another code. The quickest 26 of 28 steps that were searched afresh in both codes had the same sort of outcome, though in one a search found only a part of the path. Their r²SCAN+rVV10 barriers and other energies differed by a mean 0.018 eV (under 2%), and by at most 0.05 eV but for two reaction energies (0.13 and 0.28 eV), whose searches probably found different products. The other 2 weren't compared. RPBE has no dispersion term, so can put a state that dispersion binds, as it does a large adsorbed molecule, far too high. The methods' agreement is therefore also counted without it. A value “on a cluster” is a hybrid's on the slab, corrected to the named method on a cluster that is cut from it, and so isn't independent of that hybrid's."], "members": [{"member": "HF", "r²SCAN+rVV10": 1.24, "CCSD(T) on a cluster": 1.58, "HSE06-D3(BJ)": 1.34, "rev-vdW-DF2": 1.13, "RPBE": 1.09, "ωB97M-V on a cluster": 1.49}, {"member": "H₂O", "r²SCAN+rVV10": 1.39, "CCSD(T) on a cluster": 1.84, "HSE06-D3(BJ)": 1.54, "rev-vdW-DF2": 1.26, "RPBE": 1.29, "ωB97M-V on a cluster": 1.76}], "agreement": {"margin": 0.03, "all methods but CCSD(T) on a cluster and RPBE and ωB97M-V on a cluster": {"on_each_member's_sign": {"agree": 2, "disagree": 0}, "on_each_pair's_order": {"agree": 1, "disagree": 0}}, "all methods": {"on_each_member's_sign": {"agree": 2, "disagree": 0}, "on_each_pair's_order": {"agree": 1, "disagree": 0}}, "HSE06-D3(BJ) against r²SCAN+rVV10": {"on_each_member's_sign": {"agree": 2, "disagree": 0}, "on_each_pair's_order": {"agree": 1, "disagree": 0}, "mean_difference": 0.125, "mean_absolute_difference_as_percent_of_the_mean_size": 9.5, "mean_absolute_difference_in_changes_between_members_as_percent_of_their_mean_size": 33.3}, "rev-vdW-DF2 against r²SCAN+rVV10": {"on_each_member's_sign": {"agree": 2, "disagree": 0}, "on_each_pair's_order": {"agree": 1, "disagree": 0}, "mean_difference": -0.12, "mean_absolute_difference_as_percent_of_the_mean_size": 9.1, "mean_absolute_difference_in_changes_between_members_as_percent_of_their_mean_size": 13.3}, "CCSD(T) on a cluster against r²SCAN+rVV10": {"on_each_member's_sign": {"agree": 2, "disagree": 0}, "on_each_pair's_order": {"agree": 1, "disagree": 0}, "mean_difference": 0.395, "mean_absolute_difference_as_percent_of_the_mean_size": 30.0, "mean_absolute_difference_in_changes_between_members_as_percent_of_their_mean_size": 73.3}, "RPBE against r²SCAN+rVV10": {"on_each_member's_sign": {"agree": 2, "disagree": 0}, "on_each_pair's_order": {"agree": 1, "disagree": 0}, "mean_difference": -0.125, "mean_absolute_difference_as_percent_of_the_mean_size": 9.5, "mean_absolute_difference_in_changes_between_members_as_percent_of_their_mean_size": 33.3}, "ωB97M-V on a cluster against r²SCAN+rVV10": {"on_each_member's_sign": {"agree": 2, "disagree": 0}, "on_each_pair's_order": {"agree": 1, "disagree": 0}, "mean_difference": 0.31, "mean_absolute_difference_as_percent_of_the_mean_size": 23.6, "mean_absolute_difference_in_changes_between_members_as_percent_of_their_mean_size": 80.0}}}, {"quantity": "the largest rise on the whole way from the reactants to the products, any desorption included, in eV", "methods_and_checks": ["Plane-wave PAW DFT on slabs in VASP 6.6.1, with no zero-point terms. A learned potential proposed the structures, r²SCAN+rVV10 converged them, and any other method is a single point on those. Where 17 saddles from the same search were set against experiments, mostly for small molecules on silicon and metals, r²SCAN+rVV10's energy from the gas was off by 0.38 eV on average (70% of their mean size), and too low in 16. Against seven measured activation energies of eliminations from silanes, halodisilanes and germanes in the gas, r²SCAN+rVV10 with zero-point terms was off by 0.18 eV on average (8%), and missed our mark on the changes between like reactions (0.28 eV off, or about 100% of their mean size). On those molecules ωB97M-V (7%) and CCSD(T) (5%) met our marks. The highest step of one atom's removal didn't predict the measured activation energies of eight whole etches of Si and SiO₂, and missed our mark. Three of those, all by halogens or their atoms, had a stage for which no path to a stable product was found, and the other five were off by 0.8 eV on average (about 80%). These checks, and any counts of repeated searches, are from calculations in our DFT code, another code. The quickest 26 of 28 steps that were searched afresh in both codes had the same sort of outcome, though in one a search found only a part of the path. Their r²SCAN+rVV10 barriers and other energies differed by a mean 0.018 eV (under 2%), and by at most 0.05 eV but for two reaction energies (0.13 and 0.28 eV), whose searches probably found different products. The other 2 weren't compared. RPBE has no dispersion term, so can put a state that dispersion binds, as it does a large adsorbed molecule, far too high. The methods' agreement is therefore also counted without it. A value “on a cluster” is a hybrid's on the slab, corrected to the named method on a cluster that is cut from it, and so isn't independent of that hybrid's."], "members": [{"member": "HF", "r²SCAN+rVV10": 1.24, "CCSD(T) on a cluster": 1.58, "HSE06-D3(BJ)": 1.34, "rev-vdW-DF2": 1.13, "RPBE": 1.09, "ωB97M-V on a cluster": 1.49}, {"member": "H₂O", "r²SCAN+rVV10": 1.39, "CCSD(T) on a cluster": 1.84, "HSE06-D3(BJ)": 1.54, "rev-vdW-DF2": 1.26, "RPBE": 1.34, "ωB97M-V on a cluster": 1.76}], "agreement": {"margin": 0.03, "all methods but CCSD(T) on a cluster and RPBE and ωB97M-V on a cluster": {"on_each_member's_sign": {"agree": 2, "disagree": 0}, "on_each_pair's_order": {"agree": 1, "disagree": 0}}, "all methods": {"on_each_member's_sign": {"agree": 2, "disagree": 0}, "on_each_pair's_order": {"agree": 1, "disagree": 0}}, "HSE06-D3(BJ) against r²SCAN+rVV10": {"on_each_member's_sign": {"agree": 2, "disagree": 0}, "on_each_pair's_order": {"agree": 1, "disagree": 0}, "mean_difference": 0.125, "mean_absolute_difference_as_percent_of_the_mean_size": 9.5, "mean_absolute_difference_in_changes_between_members_as_percent_of_their_mean_size": 33.3}, "rev-vdW-DF2 against r²SCAN+rVV10": {"on_each_member's_sign": {"agree": 2, "disagree": 0}, "on_each_pair's_order": {"agree": 1, "disagree": 0}, "mean_difference": -0.12, "mean_absolute_difference_as_percent_of_the_mean_size": 9.1, "mean_absolute_difference_in_changes_between_members_as_percent_of_their_mean_size": 13.3}, "CCSD(T) on a cluster against r²SCAN+rVV10": {"on_each_member's_sign": {"agree": 2, "disagree": 0}, "on_each_pair's_order": {"agree": 1, "disagree": 0}, "mean_difference": 0.395, "mean_absolute_difference_as_percent_of_the_mean_size": 30.0, "mean_absolute_difference_in_changes_between_members_as_percent_of_their_mean_size": 73.3}, "RPBE against r²SCAN+rVV10": {"on_each_member's_sign": {"agree": 2, "disagree": 0}, "on_each_pair's_order": {"agree": 1, "disagree": 0}, "mean_difference": -0.1, "mean_absolute_difference_as_percent_of_the_mean_size": 7.6, "mean_absolute_difference_in_changes_between_members_as_percent_of_their_mean_size": 66.7}, "ωB97M-V on a cluster against r²SCAN+rVV10": {"on_each_member's_sign": {"agree": 2, "disagree": 0}, "on_each_pair's_order": {"agree": 1, "disagree": 0}, "mean_difference": 0.31, "mean_absolute_difference_as_percent_of_the_mean_size": 23.6, "mean_absolute_difference_in_changes_between_members_as_percent_of_their_mean_size": 80.0}}}, {"quantity": "the saddle's energy from the gas, in eV", "methods_and_checks": ["Plane-wave PAW DFT on slabs in VASP 6.6.1, with no zero-point terms. A learned potential proposed the structures, r²SCAN+rVV10 converged them, and any other method is a single point on those. Where 17 saddles from the same search were set against experiments, mostly for small molecules on silicon and metals, r²SCAN+rVV10's energy from the gas was off by 0.38 eV on average (70% of their mean size), and too low in 16. Against seven measured activation energies of eliminations from silanes, halodisilanes and germanes in the gas, r²SCAN+rVV10 with zero-point terms was off by 0.18 eV on average (8%), and missed our mark on the changes between like reactions (0.28 eV off, or about 100% of their mean size). On those molecules ωB97M-V (7%) and CCSD(T) (5%) met our marks. The highest step of one atom's removal didn't predict the measured activation energies of eight whole etches of Si and SiO₂, and missed our mark. Three of those, all by halogens or their atoms, had a stage for which no path to a stable product was found, and the other five were off by 0.8 eV on average (about 80%). These checks, and any counts of repeated searches, are from calculations in our DFT code, another code. The quickest 26 of 28 steps that were searched afresh in both codes had the same sort of outcome, though in one a search found only a part of the path. Their r²SCAN+rVV10 barriers and other energies differed by a mean 0.018 eV (under 2%), and by at most 0.05 eV but for two reaction energies (0.13 and 0.28 eV), whose searches probably found different products. The other 2 weren't compared. RPBE has no dispersion term, so can put a state that dispersion binds, as it does a large adsorbed molecule, far too high. The methods' agreement is therefore also counted without it. A value “on a cluster” is a hybrid's on the slab, corrected to the named method on a cluster that is cut from it, and so isn't independent of that hybrid's."], "members": [{"member": "HF", "r²SCAN+rVV10": 0.2, "CCSD(T) on a cluster": 0.78, "HSE06-D3(BJ)": 0.41, "rev-vdW-DF2": 0.18, "RPBE": 0.92, "ωB97M-V on a cluster": 0.6}, {"member": "H₂O", "r²SCAN+rVV10": 0.67, "CCSD(T) on a cluster": 1.21, "HSE06-D3(BJ)": 0.86, "rev-vdW-DF2": 0.61, "RPBE": 1.34, "ωB97M-V on a cluster": 1.1}], "agreement": {"margin": 0.03, "all methods but CCSD(T) on a cluster and RPBE and ωB97M-V on a cluster": {"on_each_member's_sign": {"agree": 2, "disagree": 0}, "on_each_pair's_order": {"agree": 1, "disagree": 0}}, "all methods": {"on_each_member's_sign": {"agree": 2, "disagree": 0}, "on_each_pair's_order": {"agree": 1, "disagree": 0}}, "HSE06-D3(BJ) against r²SCAN+rVV10": {"on_each_member's_sign": {"agree": 2, "disagree": 0}, "on_each_pair's_order": {"agree": 1, "disagree": 0}, "mean_difference": 0.2, "mean_absolute_difference_as_percent_of_the_mean_size": 46.0, "mean_absolute_difference_in_changes_between_members_as_percent_of_their_mean_size": 4.3}, "rev-vdW-DF2 against r²SCAN+rVV10": {"on_each_member's_sign": {"agree": 2, "disagree": 0}, "on_each_pair's_order": {"agree": 1, "disagree": 0}, "mean_difference": -0.04, "mean_absolute_difference_as_percent_of_the_mean_size": 9.2, "mean_absolute_difference_in_changes_between_members_as_percent_of_their_mean_size": 8.5}, "CCSD(T) on a cluster against r²SCAN+rVV10": {"on_each_member's_sign": {"agree": 2, "disagree": 0}, "on_each_pair's_order": {"agree": 1, "disagree": 0}, "mean_difference": 0.56, "mean_absolute_difference_as_percent_of_the_mean_size": 128.7, "mean_absolute_difference_in_changes_between_members_as_percent_of_their_mean_size": 8.5}, "RPBE against r²SCAN+rVV10": {"on_each_member's_sign": {"agree": 2, "disagree": 0}, "on_each_pair's_order": {"agree": 1, "disagree": 0}, "mean_difference": 0.695, "mean_absolute_difference_as_percent_of_the_mean_size": 159.8, "mean_absolute_difference_in_changes_between_members_as_percent_of_their_mean_size": 10.6}, "ωB97M-V on a cluster against r²SCAN+rVV10": {"on_each_member's_sign": {"agree": 2, "disagree": 0}, "on_each_pair's_order": {"agree": 1, "disagree": 0}, "mean_difference": 0.415, "mean_absolute_difference_as_percent_of_the_mean_size": 95.4, "mean_absolute_difference_in_changes_between_members_as_percent_of_their_mean_size": 6.4}}}, {"quantity": "the adsorption energy, in eV", "methods_and_checks": ["Plane-wave PAW DFT on slabs in VASP 6.6.1, with no zero-point terms. A learned potential proposed the structures, r²SCAN+rVV10 converged them, and any other method is a single point on those. Where 17 saddles from the same search were set against experiments, mostly for small molecules on silicon and metals, r²SCAN+rVV10's energy from the gas was off by 0.38 eV on average (70% of their mean size), and too low in 16. Against seven measured activation energies of eliminations from silanes, halodisilanes and germanes in the gas, r²SCAN+rVV10 with zero-point terms was off by 0.18 eV on average (8%), and missed our mark on the changes between like reactions (0.28 eV off, or about 100% of their mean size). On those molecules ωB97M-V (7%) and CCSD(T) (5%) met our marks. The highest step of one atom's removal didn't predict the measured activation energies of eight whole etches of Si and SiO₂, and missed our mark. Three of those, all by halogens or their atoms, had a stage for which no path to a stable product was found, and the other five were off by 0.8 eV on average (about 80%). These checks, and any counts of repeated searches, are from calculations in our DFT code, another code. The quickest 26 of 28 steps that were searched afresh in both codes had the same sort of outcome, though in one a search found only a part of the path. Their r²SCAN+rVV10 barriers and other energies differed by a mean 0.018 eV (under 2%), and by at most 0.05 eV but for two reaction energies (0.13 and 0.28 eV), whose searches probably found different products. The other 2 weren't compared. RPBE has no dispersion term, so can put a state that dispersion binds, as it does a large adsorbed molecule, far too high. The methods' agreement is therefore also counted without it. A value “on a cluster” is a hybrid's on the slab, corrected to the named method on a cluster that is cut from it, and so isn't independent of that hybrid's."], "members": [{"member": "HF", "r²SCAN+rVV10": -1.04, "CCSD(T) on a cluster": -0.79, "HSE06-D3(BJ)": -0.92, "rev-vdW-DF2": -0.95, "RPBE": -0.17, "ωB97M-V on a cluster": -0.89}, {"member": "H₂O", "r²SCAN+rVV10": -0.72, "CCSD(T) on a cluster": -0.63, "HSE06-D3(BJ)": -0.68, "rev-vdW-DF2": -0.65, "RPBE": 0.04, "ωB97M-V on a cluster": -0.67}], "agreement": {"margin": 0.03, "all methods but CCSD(T) on a cluster and RPBE and ωB97M-V on a cluster": {"on_each_member's_sign": {"agree": 2, "disagree": 0}, "on_each_pair's_order": {"agree": 1, "disagree": 0}}, "all methods": {"on_each_member's_sign": {"agree": 1, "disagree": 1}, "on_each_pair's_order": {"agree": 1, "disagree": 0}}, "HSE06-D3(BJ) against r²SCAN+rVV10": {"on_each_member's_sign": {"agree": 2, "disagree": 0}, "on_each_pair's_order": {"agree": 1, "disagree": 0}, "mean_difference": 0.08, "mean_absolute_difference_as_percent_of_the_mean_size": 9.1, "mean_absolute_difference_in_changes_between_members_as_percent_of_their_mean_size": 25.0}, "rev-vdW-DF2 against r²SCAN+rVV10": {"on_each_member's_sign": {"agree": 2, "disagree": 0}, "on_each_pair's_order": {"agree": 1, "disagree": 0}, "mean_difference": 0.08, "mean_absolute_difference_as_percent_of_the_mean_size": 9.1, "mean_absolute_difference_in_changes_between_members_as_percent_of_their_mean_size": 6.3}, "CCSD(T) on a cluster against r²SCAN+rVV10": {"on_each_member's_sign": {"agree": 2, "disagree": 0}, "on_each_pair's_order": {"agree": 1, "disagree": 0}, "mean_difference": 0.17, "mean_absolute_difference_as_percent_of_the_mean_size": 19.3, "mean_absolute_difference_in_changes_between_members_as_percent_of_their_mean_size": 50.0}, "RPBE against r²SCAN+rVV10": {"on_each_member's_sign": {"agree": 1, "disagree": 1}, "on_each_pair's_order": {"agree": 1, "disagree": 0}, "mean_difference": 0.815, "mean_absolute_difference_as_percent_of_the_mean_size": 92.6, "mean_absolute_difference_in_changes_between_members_as_percent_of_their_mean_size": 34.4}, "ωB97M-V on a cluster against r²SCAN+rVV10": {"on_each_member's_sign": {"agree": 2, "disagree": 0}, "on_each_pair's_order": {"agree": 1, "disagree": 0}, "mean_difference": 0.1, "mean_absolute_difference_as_percent_of_the_mean_size": 11.4, "mean_absolute_difference_in_changes_between_members_as_percent_of_their_mean_size": 31.3}}}, {"quantity": "the reaction energy, in eV", "methods_and_checks": ["Plane-wave PAW DFT on slabs in VASP 6.6.1, with no zero-point terms. A learned potential proposed the structures, r²SCAN+rVV10 converged them, and any other method is a single point on those. Where 17 saddles from the same search were set against experiments, mostly for small molecules on silicon and metals, r²SCAN+rVV10's energy from the gas was off by 0.38 eV on average (70% of their mean size), and too low in 16. Against seven measured activation energies of eliminations from silanes, halodisilanes and germanes in the gas, r²SCAN+rVV10 with zero-point terms was off by 0.18 eV on average (8%), and missed our mark on the changes between like reactions (0.28 eV off, or about 100% of their mean size). On those molecules ωB97M-V (7%) and CCSD(T) (5%) met our marks. The highest step of one atom's removal didn't predict the measured activation energies of eight whole etches of Si and SiO₂, and missed our mark. Three of those, all by halogens or their atoms, had a stage for which no path to a stable product was found, and the other five were off by 0.8 eV on average (about 80%). These checks, and any counts of repeated searches, are from calculations in our DFT code, another code. The quickest 26 of 28 steps that were searched afresh in both codes had the same sort of outcome, though in one a search found only a part of the path. Their r²SCAN+rVV10 barriers and other energies differed by a mean 0.018 eV (under 2%), and by at most 0.05 eV but for two reaction energies (0.13 and 0.28 eV), whose searches probably found different products. The other 2 weren't compared. RPBE has no dispersion term, so can put a state that dispersion binds, as it does a large adsorbed molecule, far too high. The methods' agreement is therefore also counted without it. A value “on a cluster” is a hybrid's on the slab, corrected to the named method on a cluster that is cut from it, and so isn't independent of that hybrid's."], "members": [{"member": "HF", "r²SCAN+rVV10": -0.37, "CCSD(T) on a cluster": -0.22, "HSE06-D3(BJ)": -0.21, "rev-vdW-DF2": -0.4, "RPBE": -0.32, "ωB97M-V on a cluster": -0.29}, {"member": "H₂O", "r²SCAN+rVV10": -0.01, "CCSD(T) on a cluster": 0.09, "HSE06-D3(BJ)": 0.12, "rev-vdW-DF2": -0.05, "RPBE": 0.08, "ωB97M-V on a cluster": 0.08}], "agreement": {"margin": 0.03, "all methods but CCSD(T) on a cluster and RPBE and ωB97M-V on a cluster": {"on_each_member's_sign": {"agree": 1, "disagree": 1}, "on_each_pair's_order": {"agree": 1, "disagree": 0}}, "all methods": {"on_each_member's_sign": {"agree": 1, "disagree": 1}, "on_each_pair's_order": {"agree": 1, "disagree": 0}}, "HSE06-D3(BJ) against r²SCAN+rVV10": {"on_each_member's_sign": {"agree": 1, "disagree": 0, "too_close_to_tell": 1}, "on_each_pair's_order": {"agree": 1, "disagree": 0}, "mean_difference": 0.145, "mean_absolute_difference_as_percent_of_the_mean_size": 76.3, "mean_absolute_difference_in_changes_between_members_as_percent_of_their_mean_size": 8.3}, "rev-vdW-DF2 against r²SCAN+rVV10": {"on_each_member's_sign": {"agree": 1, "disagree": 0, "too_close_to_tell": 1}, "on_each_pair's_order": {"agree": 1, "disagree": 0}, "mean_difference": -0.035, "mean_absolute_difference_as_percent_of_the_mean_size": 18.4, "mean_absolute_difference_in_changes_between_members_as_percent_of_their_mean_size": 2.8}, "CCSD(T) on a cluster against r²SCAN+rVV10": {"on_each_member's_sign": {"agree": 1, "disagree": 0, "too_close_to_tell": 1}, "on_each_pair's_order": {"agree": 1, "disagree": 0}, "mean_difference": 0.125, "mean_absolute_difference_as_percent_of_the_mean_size": 65.8, "mean_absolute_difference_in_changes_between_members_as_percent_of_their_mean_size": 13.9}, "RPBE against r²SCAN+rVV10": {"on_each_member's_sign": {"agree": 1, "disagree": 0, "too_close_to_tell": 1}, "on_each_pair's_order": {"agree": 1, "disagree": 0}, "mean_difference": 0.07, "mean_absolute_difference_as_percent_of_the_mean_size": 36.8, "mean_absolute_difference_in_changes_between_members_as_percent_of_their_mean_size": 11.1}, "ωB97M-V on a cluster against r²SCAN+rVV10": {"on_each_member's_sign": {"agree": 1, "disagree": 0, "too_close_to_tell": 1}, "on_each_pair's_order": {"agree": 1, "disagree": 0}, "mean_difference": 0.085, "mean_absolute_difference_as_percent_of_the_mean_size": 44.7, "mean_absolute_difference_in_changes_between_members_as_percent_of_their_mean_size": 2.8}}}]}